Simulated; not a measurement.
{"film": "amorphous InGaZnO₄ (cooled at 3 K/ps)", "defect": "an oxygen vacancy", "method": "Plane-wave PAW DFT in VASP 6.6.1, with the potentials In_d, Ga_d_GW, Zn, O and H, at 450 eV, in a periodic amorphous cell of about 72 metal atoms, made self-consistent at the one k-point (¼, ¼, ¼). Each run begins with a rough one in PBEsol, which in a charged cell gives a BRMIX warning, as it starts from neutral atoms. Every run is a single point at a structure that r²SCAN relaxed in our DFT code, in a cell that a learned potential had quenched. A defect's structure is a minimum from a search about one site. It needn't be the lowest there, nor its charge the stable one. The cell has one defect for about 100 O, and a uniform background cancels any charge. Its O are matched to the perfect film's by the least movement, which also names any vacant site, and a distance from the defect is from the nearest of that site and its H. r²SCAN and LAK are meta-GGAs, and HSE06 is a screened hybrid. A shift is a core electron's binding energy, as XPS sees it, less its element's mean in the perfect cell. An initial-state shift has no hole, and is that of the depth of r²SCAN's 1s level, for the metals too. A shift with the hole comes from the cost in total energy of taking an electron from one atom's O 1s, In 3d, Ga 2p or Zn 2p shell and out of the cell, while the valence electrons relax, without spin, and the atoms and the other core electrons are held. That cost less the 1s level's depth is set against its mean over eight O, or two atoms of that metal, drawn at random from the perfect cell, and the difference is added to the initial-state shift. A defect's cell is aligned with the perfect one on the levels of the half of the atoms that lie furthest from the defect. The atoms described are any hydroxyl's O, the nearest metal to any H on metal and, where electrons are trapped, the nearby metal or pair of metals whose spheres gain most s electrons in r²SCAN. Beside an H, those must also match the metals that hold the electrons in our DFT code. If that leaves no O or no metal, the most changed one is added, which is that within 4 Å whose 1s level the defect moves most, up or down. In, Ga and Zn count as bonded to O within 2.65, 2.35 and 2.5 Å, and to H within 2.45, 2.2 and 2.25, and H to O within 1.3.", "film's_making": "The film is modelled by 8 cubic, periodic and stoichiometric cells of 168 atoms, with no surface and no hydrogen of their own. A learned potential cooled each from a melt, at 3 K/ps from 1,900 to 700 K, at no pressure. r²SCAN relaxed the cells to zero pressure, though a cube keeps a shear stress of about 1 GPa, and aged them: it put a vacancy (neutral, and +2) or a proton at each O, or a hydride beside each metal atom, relaxed, undid that and relaxed again, and kept any form that was over 0.04 eV lower with no O–O or metal–metal bond. A wider search can still find lower ones. A sputtered or ALD film isn't made so, and its structure may differ.", "known_errors": "An initial-state shift can have the wrong sign beside a defect: in our first 450 or so defects, r²SCAN's hole added 0.4 to 1.0 eV at a hydroxyl, and took 0.3 to 1.0 eV from a metal with trapped electrons, 0.2 ± 0.1 from a hydride's metal and 0.1 ± 0.2 from an O beside a vacancy. Beside a charged defect that was alone, with no free carriers, the shifts would be roughly 0.2 eV higher for each positive charge and lower for each negative one, which can be 100% of them, and that isn't added. The few drawn atoms leave the zero of the shifts with a hole unsure by about 0.04 eV, or 8% of a shift of 0.5 eV. In five defects' cells, a cutoff of 600 eV or four k-points moved r²SCAN's shifts by at most 0.01 eV, or 2% of their mean size. Between gases, such shifts were within about 5% of those of PySCF with all electrons, though each metal had only two or three gases. No larger cell was tried, and no second code has repeated a film.", "lab_check": "Against hydroxyls' measured O 1s shifts in eight crystalline hydroxides and oxyhydroxides, r²SCAN's were 14% (0.16 eV) off on average, mostly too small, which passes our bar of 25%. LAK's and HSE06's were 12% off. In amorphous InGaZnO₄, ZnGa₂O₄ and ZnAl₂O₄, seven separations of O 1s from a metal's line, less the same in that metal's own oxide, were 92% (0.23 eV) off in r²SCAN, which misses that bar, though the sources themselves scatter by 0.1 to 0.3 eV. The shifts of metal–metal bonds in GaSe and InSe had the right sign and were 33% too small, but are too few for a test. No shift at a vacancy or a hydride was checked.", "series": "XPS shifts: oxygen vacancies in amorphous InGaZnO₄ (cooled at 3 K/ps)", "cell": {"name": "cell 1, site 100, from a later search", "atoms_with_no_defect": "In24 Ga24 Zn24 O96", "side_Å": 12.86, "film's_density_g/cm³": 5.88}, "charge": "+2", "metals_about_the_vacant_site_in_the_perfect_film": "Ga3", "atoms_within_4_Å_of_the_defect_or_described_below,_by_their_numbers_in_this_cell,_xyz_in_Å": "the vacant site: 0.00 0.00 0.00; O 129: 1.16 -0.27 0.84; Ga 45: 1.07 -0.40 -1.16; O 91: 0.00 1.21 -1.15; Ga 24: -1.24 1.70 0.32; Ga 47: 1.41 1.10 2.05; Ga 46: 1.38 -2.11 1.08; O 137: -0.14 -1.06 -2.53; O 131: -2.62 0.75 -0.85; O 126: 0.25 2.45 1.57; O 120: 1.91 -2.11 -0.75; O 138: -0.19 -3.00 0.89; O 81: -2.06 1.37 1.94; In 12: -1.56 0.67 -2.72; O 136: 2.41 0.40 -2.23; Zn 68: -1.78 -2.51 1.87; In 10: 1.49 2.42 -2.33; O 115: -1.30 3.49 -0.42; O 124: 0.64 0.59 3.70; Zn 56: -3.64 -0.95 -0.72; O 85: -3.33 -1.59 1.07; O 114: 2.06 3.31 -0.55; In 6: -1.00 -2.95 -2.43", "about_this_form": ["The film doesn't go back once this defect is undone, so its changes include a lasting rearrangement."], "atoms": [{"line": "O 1s of atom 91", "is": "the most changed O within 4 Å", "neighbours_(and_how_many_O_each_metal_has)": "Ga at 1.93 Å (5 O), Ga at 1.99 Å (5 O), In at 2.26 Å (6 O), In at 2.27 Å (6 O)", "from_the_defect_Å": 1.67, "in_the_perfect_film": "Ga at 1.94 Å (5 O), In at 2.16 Å (5 O), In at 2.16 Å (6 O), Ga at 2.31 Å (5 O)", "moved_from_there_Å": 1.06, "initial-state_shift_in_r²SCAN_eV": 0.12, "of_which_the_change_from_the_perfect_film_eV": 0.59, "shift_with_the_hole_eV": {"r²SCAN": 0.01, "LAK": 0.01, "HSE06": 0.04}}, {"line": "In 3d of atom 6", "is": "the most changed metal within 4 Å", "neighbours": "O at 2.04, 2.08, 2.10 and 2.12 Å; nearest metal Zn at 3.16 Å", "from_the_defect_Å": 3.95, "in_the_perfect_film": "O at 2.06, 2.07, 2.11 and 2.13 Å; nearest metal Ga at 3.15 Å", "moved_from_there_Å": 0.25, "initial-state_shift_in_r²SCAN_eV": 0.38, "of_which_the_change_from_the_perfect_film_eV": -0.29, "shift_with_the_hole_eV": {"r²SCAN": 0.3, "LAK": 0.28, "HSE06": 0.33}}], "other_atoms_within_4_Å": {"columns": "the atom (and its neighbours), its distance from the defect in Å, its initial-state shift in r²SCAN, and the change in that from the perfect film, in eV", "rows": ["O 129 (Ga3, was Ga2Zn) 1.46 0.53 0.29", "Ga 45 (5 O) 1.63 0.46 0.14", "Ga 24 (5 O) 2.13 0.08 -0.01", "Ga 47 (4 O) 2.72 -0.01 0.03", "Ga 46 (4 O) 2.74 0.12 0.06", "O 137 (In3Ga) 2.75 0.67 -0.20", "O 131 (InGaZn2) 2.86 0.07 -0.10", "O 126 (InGa2Zn) 2.92 -0.20 -0.12", "O 120 (Ga3) 2.94 0.25 0.04", "O 138 (InGaZn) 3.14 0.01 -0.17", "O 81 (In2Ga) 3.15 -0.82 0.04", "In 12 (6 O) 3.21 -0.17 0.09", "O 136 (InGa2, was In2Ga2) 3.31 0.66 -0.06", "Zn 68 (4 O) 3.60 -0.73 -0.14", "In 10 (6 O, was 5 O) 3.68 0.04 0.03", "O 115 (InGa2Zn) 3.74 0.22 -0.17", "O 124 (InGaZn2) 3.80 0.23 -0.03", "Zn 56 (4 O) 3.83 -0.15 0.03", "O 85 (GaZn2) 3.84 -0.32 -0.05", "O 114 (In2Zn) 3.94 -0.56 -0.32"]}, "initial-state_shifts_in_r²SCAN_of_the_cell's_95_O": {"mean_change_from_the_perfect_film_of_the_13_within_4_Å_eV": -0.02, "greatest_eV": {"here": 1.15, "at_the_same_sites_in_the_perfect_film": 0.87}, "number_over_+0.8_eV": {"here": 1, "at_the_same_sites_in_the_perfect_film": 1}}, "rough_addition_to_the_shifts_beside_the_defect_if_it_were_alone,_with_no_background_or_free_carriers,_as_a_point_charge_in_the_film's_calculated_static_permittivity_eV": 0.41, "mean_seconds_for_one_hole_on_16_vCPUs,_with_the_last_two_starting_from_r²SCAN's_orbitals": {"the start in PBEsol": 319, "r²SCAN": 584, "LAK": 597, "HSE06": 3583}, "run_times": ["r²SCAN ground state, with core levels and field gradients, in VASP, 2 runs (167 to 168 atoms): 471 to 599 s each on 16 vCPUs (AMD EPYC, Intel Xeon).", "single points with a core hole in r²SCAN, then LAK, then HSE06, in VASP, 2 runs (167 atoms): 4,795 to 5,376 s each on 16 vCPUs (AMD EPYC).", "LAK ground state, with core levels and field gradients, in VASP (167 atoms): 1,133 s on 16 vCPUs (AMD EPYC).", "HSE06 ground state, with core levels and field gradients, in VASP (167 atoms): 3,223 s on 16 vCPUs (AMD EPYC)."]}